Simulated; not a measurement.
{"formula": "(NH4)2VF5", "space_group": "Pnma", "property": "Bader charges", "method": {"name": "r²SCAN+U+rVV10 (U = 1 eV on V), with Bader's analysis of the density", "program": "our DFT code", "known_error": "In our tests on over 100 crystals, our DFT code's and VASP's mean charges of an element differed by 0.01 e in the median, and by about 0.3 e at most, in perchlorates, where our DFT code's match a calculation with all the electrons."}, "notes": ["A Bader charge is not an oxidation state: in a salt it's usually smaller, and in an alloy it also counts how the atoms share the space.", "Our own script averages the atoms' charges, and gives any maximum of the density on a bond between two like atoms of a non-metal or metalloid to those atoms.", "The remaining notes are on the crystal's structure and ground state.", "In our tests on oxides, the gap in r²SCAN with a U missed measured ones by 0.5 eV on average, and was about as often too wide as too narrow.", "r²SCAN+U+rVV10 can choose the wrong magnetic order, or give one to a crystal that really has none."], "caution": "The crystal's structure or ground state is in some doubt; see the notes after the results.", "structure": {"cell": {"a": 6.166, "b": 7.502, "c": 11.095}, "sites": [["N", "4c", -0.0037, 0.25, 0.3654], ["N", "4c", 0.438, 0.25, 0.7984], ["H", "4c", 0.0661, 0.25, 0.642], ["H", "4c", 0.1594, 0.25, 0.3805], ["H", "4c", 0.2984, 0.25, 0.8491], ["H", "4c", 0.4686, 0.25, 0.2257], ["H", "8d", 0.0721, 0.6369, 0.5979], ["H", "8d", 0.0517, 0.637, 0.2461], ["V", "4a", 0, 0, 0], ["F", "4c", 0.1045, 0.25, 0.9723], ["F", "8d", 0.0936, 0.5467, 0.8388], ["F", "8d", 0.2184, 0.0567, 0.5599]], "relaxed_in": "r²SCAN+U+rVV10 (U = 1 eV on V)", "starting_structure": "a measured one from the Crystallography Open Database"}, "values": {"mean_charges_e": {"N": -1.17, "H": 0.51, "V": 2.11, "F": -0.77}, "mean_basin_volumes_Å3": {"N": 14.6, "H": 2.4, "V": 7.8, "F": 14.5}}, "ground_state": {"method": "r²SCAN+U+rVV10", "program": "our DFT code", "energy_above_hull_meV_per_atom": 0, "magnetic_order": "antiferromagnetic", "kind_of_order_is_decided_in_this_method": false}, "notes_on_the_results": {"notes": ["The remaining notes are on the crystal's structure and ground state.", "The magnetic order is undecided, since the lowest states are too close to rank with confidence.", "The gap depends on the order: in r²SCAN+U+rVV10 and on the same k-points, another state, with a net moment of 1.0 μB per formula unit, has a gap that is 0.22 eV narrower."]}, "run_times": {"this_property": ["Our DFT code, r²SCAN+U+rVV10 single point with Bader charges (64 atoms, 90 k-points, spin-polarised): 1.8 min on 16 vCPUs (AMD EPYC)."]}}